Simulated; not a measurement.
{"step": "Al(CH3CH(CH2)CH3)(iPr-amd)* → Al(iPr-amd)* + CH3CH(CH2)CH3*", "abbreviations": {"CH3CH(CH2)CH3": "isobutyl, C4H9", "iPr-amd": "N,N'-diisopropylacetamidinate, C8H17N2"}, "face": "Ni₂Al₃(10-11)", "about": "Part of a network of reactions for the thermal atomic layer deposition of Ni2Al3 on itself. The slab was cut from the crystal at rev-vdW-DF2's lattice (a = 4.023, c = 4.895 Å), and is 8.5 Å thick, with its lowest 56% of atoms held and Al outermost. In rev-vdW-DF2 it had the lowest surface energy of 27 endings of 9 low-index faces that aren't polar, each in its smallest cell, at chemical potentials midway between those of the film's equilibria with its two neighbouring solids. In rev-vdW-DF2's tests of this slab with Cl, CO and an adatom, a finer k-mesh than the energies' moved an energy of adsorption by up to 0.01 eV (0.9%), a wider cell (where the site was the same) by 0.01 eV (0.9%), and more held layers by 0.04 eV (2.9%), where the percentages are of those energies' mean size.", "method": "Plane-wave PAW DFT in our DFT code. rev-vdW-DF2 made the structures and vibrations, from starts that learned potentials proposed, and r²SCAN+rVV10, optB88-vdW and RPBE are single points on those structures. optB88-vdW is close kin to rev-vdW-DF2, so their agreement shows little, and RPBE has no dispersion, so it binds large fragments too weakly. A star marks what is adsorbed. Each fragment is alone in its cell on a clean face, where a film that grows is crowded and rough. Energies are electronic, with no zero-point energy unless they say so. The slab is Al96Ni48, with its lowest 80 atoms held, in a cell of 1.93 nm² by 27.5 Å, with a dipole correction. Its k-mesh is 2×2 shifted for structures and 3×3 for energies, which are extrapolated from a Gaussian smearing of 0.2 eV. Each energy had a search for lower electronic states. rev-vdW-DF2's also tested for a magnet, and the other methods have spin only where it found one. Wavenumbers are with the slab held still, so by the reduced mass the stretch of a bond to one of its atoms is too low, by up to about half where that atom is much the lighter. Reactants and products are each at their lowest found, and apart, from runs that aren't among those timed here. Atoms count as bonded within 1.22 times the sum of their covalent radii plus 0.1 Å, and hollows of different stacking aren't told apart.", "search": "The learned potential PET-MAD began 18 scans and 40 guesses with the bonds half made, and refined the lowest, which it also tried at 24 other places. Another learned potential climbed from 32 copies of the lowest tops. DFT tried 3 of the lowest paths, and a lower one may exist. Moves between sites and conformers are taken to be faster than the step. One calculator jumped between all these structures, which is the likely cause of any warning on its trajectory's energy.", "known_errors": ["Against 15 barriers of small molecules on Ru, Rh, Ir and NiAl, derived from measurements (three are those of functionals that match molecular beams, one of them RPBE), the mean absolute error was 0.41 eV (46% of the mean size) in rev-vdW-DF2, 0.50 (55%) in r²SCAN+rVV10, 0.35 (39%) in optB88-vdW and 0.16 (18%) in RPBE. On average rev-vdW-DF2 put the 7 from the gas 0.56 eV (77%) too low, the 5 splittings on the surface 0.29 eV (31%) too low and the 3 recombinations 0.28 eV (22%) too high. In rev-vdW-DF2, 29 differences between them of over 0.2 eV (0.87 on average) were 58% off, and 86% had the right sign. So rev-vdW-DF2 missed our pass mark (0.2 eV and 25%, with differences under 50% off and 85% right in sign). RPBE met it. Trends between faces are barely tested. No measured case had a halogen, a precursor or a large ligand, or was on Mo or a silicide.", "In all 26 whole reactions that were checked against tabulated enthalpies (of metal halides, carbonyls and RuO₄), all four methods put the way from the gaseous precursor to the film too far uphill, by a mean 1.6 to 1.9 eV a molecule (47% to 57% of the mean size). Their spread doesn't show this error, and how it's shared among the steps is unknown.", "A random 162 steps were searched again on PET-MAD alone, about three times as hard and from another seed. In rev-vdW-DF2 its top was over 0.1 eV lower (about 14% of a typical barrier) in 24, and that much higher in 11. Only 10 of the lower ones were converged saddles that lead to the products, and those were at most 0.5 eV lower.", "As a test of the program alone, VASP made r²SCAN+rVV10 single points on the same structures for 1099 steps of smaller fragments without spin. Its barriers differed from our DFT code's by a mean 0.004 eV (0.6% of their mean size), and by at most 0.03."], "outcome": "The top is a saddle that was converged on DFT's forces, with a negative curvature along its mode. DFT relaxations from its two sides gave the structures before and after it. Those could stop at 0.05 eV/Å, so either may be a shelf and no true minimum.", "top_above_the_reactants_eV": {"rev-vdW-DF2": 1.25, "r²SCAN+rVV10": 1.31, "optB88-vdW": 1.31, "RPBE": 0.58, "range": "0.73 eV, 66% of their mean size (0.06 eV without RPBE)"}, "reaction_energy_eV": {"rev-vdW-DF2": 0.27, "r²SCAN+rVV10": 0.39, "optB88-vdW": 0.32, "RPBE": 0.2, "range": "0.19 eV, 64% of their mean size (0.12 eV without RPBE)", "signs": "agree"}, "rates": {"about": "By transition-state theory, at kT/h over the highest in free energy of the top and the two sides, with no tunnelling, diffusion or count of equivalent paths. Where two fragments meet, a constant is per site, and is to be multiplied by both coverages. The adsorbate's atoms vibrate harmonically on a rigid slab, with imaginary modes and those under 50 cm⁻¹ raised to that, which understates the entropy of what is loosely bound.", "°C": [200, 300, 400], "forward": {"rev-vdW-DF2_zero_point_change_to_the_top_eV": -0.01, "rev-vdW-DF2_prefactor_over_the_top_at_300_°C_per_s": "6.4e+14", "log10_rate_constant_per_s": {"rev-vdW-DF2": [1.5, 3.9, 5.6], "r²SCAN+rVV10": [0.9, 3.4, 5.2], "optB88-vdW": [0.8, 3.3, 5.1], "RPBE": [8.6, 9.8, 10.6], "range": [7.8, 6.5, 5.5], "range_without_RPBE": [0.7, 0.6, 0.5]}}, "backward": {"rev-vdW-DF2_zero_point_change_to_the_top_eV": 0.05, "rev-vdW-DF2_prefactor_over_the_top_at_300_°C_per_s": "1.5e+14", "log10_rate_constant_per_s": {"rev-vdW-DF2": [3.2, 5.2, 6.6], "r²SCAN+rVV10": [3.9, 5.7, 7.0], "optB88-vdW": [3.0, 5.0, 6.4], "RPBE": [9.6, 10.4, 11.0], "range": [6.6, 5.4, 4.6], "range_without_RPBE": [0.9, 0.7, 0.6]}}}, "in_rev-vdW-DF2": {"apart": {"Al(CH3CH(CH2)CH3)(iPr-amd)*": "Al to 3 Al; C to 1 Al; N to 1 Al (×2)", "Al(iPr-amd)*": "Al to 3 Al; C to 1 Al; N to 1 Al (×2)", "CH3CH(CH2)CH3*": "C to 1 Al"}, "along_the_path": {"before": {"eV_against_the_top_on_the_structures_mesh": -0.09, "parting_Al1–C2_Å": 2.08, "bonded": "Al to 4 Al; C to 1 Al"}, "top": {"eV_against_the_top_on_the_structures_mesh": 0.0, "parting_Al1–C2_Å": 2.48, "bonded": "Al to 4 Al; C to 1 Al"}, "after": {"eV_against_the_top_on_the_structures_mesh": -0.75, "parting_Al1–C2_Å": 4.65, "bonded": "Al to 4 Al; C to 1 Al"}}, "at_the_top": {"bonds_to_the_slab_Å": {"Al1–Al(s)": [2.66, 2.77, 2.79, 2.88], "C2–Al(s)": [2.16]}, "own_bonds_Å": {"Al1–C2": 2.48, "C2–C5": 1.54, "C5–C7": 1.53, "C5–C11": 1.53, "Al1–C19": 2.4, "C15–C19": 1.5, "Al1–N20": 2.0, "C19–N20": 1.34, "N20–C21": 1.46, "C21–C23": 1.53, "C21–C27": 1.53, "Al1–N31": 1.98, "C19–N31": 1.34, "N31–C32": 1.46, "C32–C34": 1.53, "C32–C38": 1.53}, "bader_charge_e": -0.43, "bader_charges_e": {"Al1": 1.34, "C2": -0.79, "C5": 0.08, "C7": 0.02, "C11": 0.0, "C15": 0.01, "C19": 0.98, "N20": -1.33, "C21": 0.39, "C23": 0.01, "C27": 0.02, "N31": -1.34, "C32": 0.39, "C34": 0.02, "C38": 0.01}, "work_function_eV": {"clean": 3.88, "with_it": 3.13}, "largest_move_of_a_slab_atom_Å": 0.41, "wavenumbers_cm-1": "105i 36 45 52 61 64 76 76 84 90 96 102 111 125 141 150 167 192 201 223 231 237 244 255 261 279 283 294 351 375 383 402 413 419 449 465 486 542 545 573 609 798 805 812 866 896 896 898 911 919 922 926 939 974 1005 1008 1045 1056 1110 1117 1126 1147 1151 1153 1161 1186 1220 1296 1297 1300 1320 1323 1332 1334 1336 1339 1350 1352 1360 1360 1362 1414 1418 1420 1420 1423 1425 1432 1433 1436 1437 1443 1444 1445 1450 1462 1493 2753 2889 2897 2900 2911 2911 2920 2924 2929 2936 2956 2957 2965 2975 2977 2977 2986 2992 2994 2997 3003 3004 3009 3011 3014 3064", "structure_Å": "Al1 0.00 0.00 2.09; C2 -2.20 1.08 2.41; H3 -2.38 0.06 2.79; H4 -3.21 1.35 2.01; C5 -1.95 2.03 3.60; H6 -0.99 1.76 4.07; C7 -3.05 1.85 4.66; H8 -2.87 2.50 5.53; H9 -3.10 0.81 5.00; H10 -4.04 2.12 4.24; C11 -1.86 3.49 3.17; H12 -2.80 3.83 2.71; H13 -1.04 3.64 2.44; H14 -1.66 4.16 4.03; C15 1.23 -0.87 5.68; H16 0.76 -1.77 6.08; H17 2.31 -1.04 5.58; H18 1.10 -0.06 6.41; C19 0.64 -0.47 4.36; N20 -0.33 -1.13 3.71; C21 -0.89 -2.39 4.16; H22 -0.88 -2.41 5.26; C23 -0.06 -3.58 3.65; H24 -0.04 -3.58 2.55; H25 -0.48 -4.54 3.99; H26 0.98 -3.50 4.00; C27 -2.35 -2.51 3.72; H28 -2.78 -3.47 4.05; H29 -2.96 -1.70 4.15; H30 -2.43 -2.47 2.62; N31 1.05 0.59 3.66; C32 2.15 1.46 4.09; H33 2.26 1.36 5.18; C34 1.82 2.92 3.79; H35 0.92 3.24 4.33; H36 1.65 3.06 2.71; H37 2.66 3.57 4.08; C38 3.47 1.02 3.45; H39 3.71 -0.02 3.69; H40 4.30 1.66 3.78; H41 3.39 1.10 2.35; Al(s) -1.17 -1.52 -0.05; Al(s) 0.90 1.60 -0.02; Al(s) -1.76 1.18 0.30; Al(s) 1.50 -1.09 0.19"}}, "notes": ["Whatever has over nine atoms other than H is in a wider cell than the rest. Each energy is taken against its own cell's clean slab."], "run_times": ["a search for a fragment's poses with the learned potential PET-MAD (185 atoms): 2,935 s on 16 vCPUs (Intel Xeon).", "a search for a step's saddles with the learned potential PET-MAD (185 atoms): 3,947 s on 16 vCPUs (AMD EPYC).", "rev-vdW-DF2 search for a saddle and its ends in our DFT code, with the learned potential PET-MAD choosing the steps, 2 runs (185 atoms): 1,098 to 6,936 s each on 16 vCPUs (Intel Xeon).", "rev-vdW-DF2 relaxation of a slab in our DFT code (144 atoms): 128 s on 16 vCPUs (Intel Xeon).", "rev-vdW-DF2 single point on a slab in our DFT code, with a search for lower electronic states, 2 runs (144 atoms): 99 to 707 s each on 16 vCPUs (AMD EPYC, Intel Xeon).", "r²SCAN+rVV10 single point on a slab in our DFT code, with a search for lower electronic states, 2 runs (144 to 185 atoms): 321 to 380 s each on 16 vCPUs (AMD EPYC, Intel Xeon).", "optB88-vdW single point on a slab in our DFT code, with a search for lower electronic states, 2 runs (144 to 185 atoms): 102 to 126 s each on 16 vCPUs (AMD EPYC).", "RPBE single point on a slab in our DFT code, with a search for lower electronic states, 2 runs (144 to 185 atoms): 76 to 140 s each on 16 vCPUs (AMD EPYC, Intel Xeon).", "searches for saddles and their ends with a learned potential, and not DFT (185 atoms): 43 s on one shared H100.", "a run of our DFT code that needed more memory (185 atoms): 626 s on 16 vCPUs (Intel Xeon).", "rev-vdW-DF2 single point on a slab in our DFT code, with a search for lower electronic states (185 atoms): 623 s on 32 vCPUs (AMD EPYC).", "rev-vdW-DF2 force constants of an adsorbate by finite differences in our DFT code, 7 runs (185 atoms): 1,041 to 1,828 s each on 16 vCPUs (AMD EPYC, Intel Xeon)."]}